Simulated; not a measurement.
{"formula": "KNbO3", "space_group": "R3m", "property": "band gap", "method": {"name": "HSE06, without phonons or spin–orbit coupling, but for the values that name the coupling", "program": "dft", "known_error": "In our tests on 25 oxides of early transition metals to which it gave 2 to 4 eV, HSE06 missed the measured gap, mostly an edge of absorption, by 0.4 eV on average, and was usually too wide."}, "notes": ["HSE06's band edges were sought on its k-mesh, at points where the ground state's bands lie at or near their edges, and where its own levels pointed to a narrower gap. So a place that symmetry doesn't fix is usually taken from those bands, and is only rough.", "Coordinates of k are in the reciprocal axes of the conventional cell."], "structure": {"cell": {"a": 5.68, "c": 6.985}, "sites": [["K", "3a", 0, 0, 0], ["Nb", "3a", 0, 0, 0.4877], ["O", "9b", 0.1656, 0.8344, 0.3499]], "relaxed_in": "r²SCAN", "starting_structure": "a calculated one from the Materials Project"}, "values": {"band_gap_eV": 3.68, "gap_type": "indirect", "valence_top_at": "zone-boundary point k = (0, 0, 1.5)", "conduction_bottom_at": "Γ", "least_direct_gap_eV": 4.63, "least_direct_gap_at": "near k = (0.06, 0.06, 0)", "band_gap_with_spin_orbit_eV": 3.65}, "ground_state": {"method": "r²SCAN", "program": "dft", "energy_above_hull_meV_per_atom": 0, "band_gap_eV": 2.74, "magnetic_order": "none"}, "notes_on_the_results": {"notes": ["The gap with spin–orbit coupling is HSE06's, less the 0.03 eV that the coupling takes from the gap in r²SCAN on this structure."]}, "run_times": {"this_property": ["HSE06 single point with band energies (5 atoms, 128 k-points, bands at 1 k-point): 10 s on 16 vCPUs (AMD EPYC).", "r²SCAN+SOC single point with band energies (5 atoms, 128 k-points, with a search for the band edges over many further k-points): 15 s on 4 vCPUs (AMD EPYC).", "Together these used 3.7 vCPU-minutes.", "Of these, the runs added for a study of the band edges with spin–orbit coupling (methods run: r²SCAN+SOC) used 60 vCPU-seconds.", "A calculation may also rest on runs that weren't added for it."]}}